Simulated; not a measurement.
{"formula": "Ba2CuWO6", "space_group": "I4/mmm", "property": "surface energy and band edges", "of": {"face": "(1 1 2)", "termination": "half a plane of O, with O at 0.17 Å beneath it as cut"}, "method": {"name": "r²SCAN on a slab, with HSE06 for the band edges that are marked so", "program": "dft", "known_error": "Magnets with a gap are untested, and on ten faces of other crystals ionisation energies were on average 0.8 eV too low in r²SCAN and 0.4 eV off in HSE06, and up to 1.7 and 1.1 too low."}, "notes": ["The slab was started in the crystal's magnetic order, and no other was tried at the face.", "The band edges are the crystal's own, and leave out the face's states in the gap.", "The moments are sizes, for each element's outermost atoms, however deep those lie. Each is within a sphere whose radius is about 0.4 of its atom's shortest bond, so a change in that bond at the face changes the value by that alone.", "The cut leaves half of one plane on each side, and a face that ends in a whole plane can have very different values.", "The cut breaks 26.0 Ba–O (2.79 to 2.94 Å) and 8.7 Cu–O (1.99 to 2.48 Å) bonds per nm², for the two new faces together.", "The slab's atoms weren't shaken in DFT, so any distortion that orders the orbitals at the face may have been missed. In our tests with a U on six faces whose ions have a choice of orbitals, shaking lowered two surface energies, by 12 and 23%.", "The slab is bare and stoichiometric. A learned potential (PET-OMat) chose its cut and starting positions, from which r²SCAN relaxed it, with its middle held. A reconstruction may have been missed.", "The values leave out spin–orbit coupling.", "The remaining notes are on the crystal's structure and ground state.", "A measured crystal that otherwise matches it is reported with a distortion to a lower symmetry, which the calculated one lacks.", "r²SCAN can choose the wrong magnetic order, or give one to a crystal that really has none."], "caution": "Some of these results are doubtful; see the notes after them.", "structure": {"cell": {"a": 5.543, "c": 8.779}, "sites": [["Ba", "4d", 0, 0.5, 0.25], ["Cu", "2a", 0, 0, 0], ["W", "2b", 0, 0, 0.5], ["O", "4e", 0, 0, 0.2821], ["O", "8h", 0.2536, 0.2536, 0]], "relaxed_in": "r²SCAN", "starting_structure": "a calculated one from the Materials Project", "slab": {"atoms": 120, "thickness_A": 17.5, "surface_cell": {"a": 9.8, "b": 9.8, "gamma": 106.2}}}, "values": {"surface_energy_J_per_m2": 0.86, "ionisation_energy_eV": 5.96, "electron_affinity_eV": 4.58, "ionisation_energy_hse06_eV": 7.06, "electron_affinity_hse06_eV": 3.36, "gap_at_face_eV": 0.51, "filled_surface_states_above_valence_top_eV": 0.42, "empty_surface_states_below_conduction_bottom_eV": 0.44, "tensile_surface_stress_averaged_over_directions_N_per_m": 0.5, "outer_atoms_move_out_from_slab_middle_A": {"O": -0.12}, "moment_within_spheres_of_topmost_atoms_μB": {"Cu": 0.62}, "their_moment_within_spheres_in_the_crystal_μB": {"Cu": 0.68}}, "ground_state": {"method": "r²SCAN", "program": "dft", "energy_above_hull_meV_per_atom": 12, "magnetic_order": "antiferromagnetic"}, "notes_on_the_results": {"notes": ["The surface stress isn't converged with thickness: a thinner slab gives 0.3 N/m.", "The remaining notes are on the crystal's structure and ground state.", "Without a U, the gap in r²SCAN of a compound with moments on an open d shell can be several times too narrow."]}, "run_times": {"this_property": ["The learned potential PET-OMat, first guess at the structure, which DFT may not use (20 atoms): 22 s on 4 vCPUs (Intel Xeon).", "The learned potential PET-OMat, screening and relaxations of candidate slabs, 4 runs: from 50 s (at most 96 atoms, 1 face) to 6.6 min (at most 96 atoms, 9 faces) on 16 vCPUs, summing to 12 min.", "r²SCAN relaxation in a fixed cell, 6 runs (spin-polarised, cell with vacuum): from 57 s (60 atoms, 6 k-points, 5 steps) to 6.3 min (120 atoms, 12 k-points, 8 steps) on 16 vCPUs, summing to 22 min.", "r²SCAN single point, 11 runs (spin-polarised): from 27 s (20 atoms, 108 k-points) to 4.0 min (120 atoms, 15 k-points, cell with vacuum) on 16 vCPUs (AMD EPYC), summing to 18 min.", "r²SCAN single point (20 atoms, 48 k-points, spin-polarised): 50 s on 4 vCPUs (AMD EPYC).", "r²SCAN single point with band energies, 3 runs (spin-polarised, cell with vacuum): from 3.9 min (100 atoms, 8 k-points, bands at 18 k-points) to 6.1 min (120 atoms, 15 k-points, bands at 22 k-points) on 16 vCPUs (AMD EPYC), summing to 16 min.", "r²SCAN single point with band energies (20 atoms, 30 k-points, bands at 1 k-point, spin-polarised): 24 s on 4 vCPUs (AMD EPYC).", "HSE06 single point with band energies (20 atoms, 30 k-points, bands at 5 k-points, spin-polarised): 64 s on 16 vCPUs (AMD EPYC).", "HSE06 single point, 2 runs (80 atoms, spin-polarised, cell with vacuum): 2.4 h (6 k-points) and 3.3 h (4 k-points) on 32 vCPUs (AMD EPYC).", "HSE06 single point, unfinished (60 atoms, 6 k-points, spin-polarised, cell with vacuum): 5.0 h on 16 vCPUs (AMD EPYC).", "Together these used 282 vCPU-hours.", "These runs were for 3 cuts of its faces together."]}}